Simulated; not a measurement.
{"material": "amorphous Zr₄₁Si₂₆Al₂₃Hf₁₀ oxide", "family": "amorphous high-κ oxides", "design": {"base": "Zr", "second": "Hf", "second_percent": 10, "third": "Al", "third_percent": 23, "fourth": "Si", "fourth_percent": 26, "nitrogen": 0}, "nominal_atomic_percent": {"Al": 7.97, "Hf": 3.47, "O": 65.34, "Si": 9.01, "Zr": 14.21}, "method": "One cell of this glass, which learned potentials quenched from the melt and DFT then relaxed. One cell's values scatter about the glass's. Springs kept the hot anions from pairing. So fast a quench leaves more disorder than a real glass has, and the composition may really crystallise or unmix. VASP then calculated the cells in r²SCAN+rVV10 at one k-point, without spin. A cell counts as relaxed if no force is over 0.15 eV/Å. A learned potential proposes how the ions follow a strain or a field, and directions in which it slides are pinned. That can leave one cell's modulus a fifth too high. The moduli are Voigt's averages, an upper bound. Neighbours are counted within 1.32 times the cation's usual distance to its three nearest anions, and their means are over the cations. The mean bond length averages each kind of bond's median. The formation energy is from the elements' crystals and molecules, whose runs had their own cutoff and k-meshes, with no correction. The electrons' responses are plain r²SCAN's. The spectrum is of independent electrons on a finer mesh, with the empty bands raised by HSE06's shift. Tauc's line is fitted where α is 30,000 to 200,000 per cm, and no gap is given where it ends well below the cells' lowest transitions. The index is at 633 nm, from ε∞ in a finite field, with that spectrum's dispersion.", "check_against_measurements": {"summary": "Against measurements on dense films and bulk glasses of oxides and oxynitrides, this method's mean error, and its root-mean-square error in a change, were: density 1% low and 5% (45 cases); Young's modulus 18% low and 21% (29 cases); index 1% high and 3% (34 cases); dielectric constant κ 3% low and 37% (76 cases); Tauc gap 13% low and 23% (31 cases, and 1 with no value). Over amorphous materials of all sorts, they were 1% high and 2% for 50 bond lengths, and 1% high and 13% for 53 coordination numbers. No formation energy or thermal conductivity was compared.", "properties": {"density": {"bar": "met", "least_change_taken_as_resolved": "12%"}, "Young's modulus": {"bar": "missed, with an error in a change of 21% (23% among films), against a bar of 11% and 64% for predicting no change", "least_change_taken_as_resolved": "26%"}, "refractive index": {"bar": "missed, with an error in a change of 4.1% among films, against a bar of 3.5% and 19% for predicting no change", "least_change_taken_as_resolved": "7%"}, "dielectric constant κ": {"bar": "missed, with an error in a change of 37% (45% among films), against a bar of 15% and 90% for predicting no change", "least_change_taken_as_resolved": "57%"}, "Tauc gap": {"bar": "missed, with an error in a change of 23%, against a bar of 9% and 39% for predicting no change", "least_change_taken_as_resolved": "26%"}, "mean bond length": {"bar": "missed, with an error in a change of 2.7% among films, against a bar of 2% and 22% for predicting no change", "least_change_taken_as_resolved": "4%"}, "mean coordination number": {"bar": "missed, with an error in a change of 13% (15% among films), against a bar of 10% and 69% for predicting no change", "least_change_taken_as_resolved": "17%"}}}, "known_limit": "In the comparison with measurements, five of nine films with much La or Zr had a calculated κ of 1.6 to 1.8 times the measured one, though two of LaLuO₃ had a third too little. So a rise in κ that comes from adding either may not be real.", "atoms_in_the_cell": {"Al": 8, "Hf": 4, "O": 66, "Si": 9, "Zr": 14}, "density_g_per_cm3": 5.016, "youngs_modulus_gpa": 134.765, "mean_coordination": 5.657, "mean_bond_length_angstrom": 1.997, "formation_energy_ev_per_atom": -3.373, "static_dielectric_constant": 15.297, "refractive_index": 1.961, "tauc_gap_ev": 5.286, "bulk_modulus_gpa": 125.705, "shear_modulus_gpa": 50.996, "electronic_dielectric_constant": 3.747, "hse06_gap_between_levels_at_gamma_ev": 5.301, "failures": [], "structure_from_the_learned_potential": {"cubic_cell_side_angstrom": 10.534, "positions_angstrom": {"Al": [[8.13, 0.449, 1.542], [3.741, 8.06, 6.877], [6.128, 9.862, 5.853], [3.589, 4.242, 1.437], [1.506, 6.168, 4.971], [9.206, 3.383, 0.267], [1.391, 7.756, 8.859], [7.23, 1.151, 9.677]], "Hf": [[2.829, 10.116, 9.883], [0.066, 3.767, 5.739], [0.745, 5.245, 2.019], [0.889, 8.598, 2.117]], "O": [[2.391, 9.455, 3.563], [1.944, 3.477, 1.512], [0.149, 2.401, 10.102], [2.508, 5.748, 1.203], [2.645, 7.334, 5.67], [10.372, 6.089, 5.63], [7.171, 6.966, 1.889], [9.447, 2.321, 6.88], [3.908, 4.302, 3.212], [8.251, 1.849, 0.427], [4.465, 4.537, 7.593], [9.137, 3.388, 4.495], [10.103, 1.109, 3.234], [4.268, 10.128, 0.742], [10.472, 7.276, 1.092], [2.179, 1.568, 3.246], [4.977, 6.461, 4.674], [4.387, 7.473, 1.895], [1.592, 6.987, 3.296], [4.596, 1.744, 3.674], [1.187, 2.184, 5.397], [6.832, 10.41, 0.384], [4.46, 4.951, 10.479], [2.797, 8.734, 8.208], [4.664, 8.971, 5.651], [8.539, 8.177, 9.888], [9.95, 3.18, 1.998], [3.977, 0.486, 8.287], [9.291, 5.792, 2.695], [1.751, 10.34, 1.333], [7.647, 1.884, 2.908], [2.473, 10.412, 6.007], [2.473, 1.595, 10.39], [5.438, 8.039, 10.049], [2.233, 8.155, 0.043], [7.752, 4.39, 1.113], [6.137, 1.054, 6.011], [0.508, 9.307, 9.322], [5.108, 9.478, 3.188], [2.622, 6.256, 8.627], [6.997, 5.056, 3.983], [7.055, 3.927, 6.982], [9.549, 4.606, 7.364], [5.236, 3.237, 1.457], [9.683, 10.121, 0.91], [7.998, 7.497, 4.256], [7.475, 1.771, 7.988], [7.748, 9.548, 2.568], [10.126, 9.081, 3.667], [1.516, 1.233, 8.083], [7.111, 5.976, 9.647], [10.178, 4.942, 0.249], [6.928, 9.439, 7.426], [10.511, 6.999, 8.112], [8.765, 0.035, 8.981], [7.998, 6.686, 7.018], [3.512, 2.213, 6.502], [8.292, 3.688, 9.286], [2.125, 3.72, 8.738], [5.768, 2.35, 9.414], [5.22, 7.071, 7.385], [10.232, 10.254, 6.171], [5.146, 3.669, 5.297], [2.106, 4.753, 6.336], [1.253, 4.534, 4.049], [7.815, 9.879, 5.101]], "Si": [[9.559, 9.503, 9.921], [1.537, 2.343, 9.278], [8.492, 9.001, 3.912], [2.853, 0.883, 7.179], [9.574, 6.244, 7.068], [7.841, 6.23, 3.241], [9.147, 2.437, 3.234], [8.397, 3.304, 7.726], [2.868, 4.841, 7.821]], "Zr": [[6.839, 7.692, 8.528], [5.989, 8.792, 1.408], [0.971, 1.741, 1.514], [5.883, 5.486, 6.072], [3.861, 7.872, 3.912], [0.948, 0.195, 4.753], [3.047, 3.069, 4.573], [8.549, 0.323, 6.928], [3.772, 6.842, 0.022], [8.684, 6.285, 0.5], [6.306, 4.092, 10.314], [5.486, 2.447, 7.245], [3.676, 0.267, 2.583], [5.925, 3.276, 3.323]]}}, "structure_relaxed_by_dft": {"cubic_cell_side_angstrom": 10.518, "positions_angstrom": {"Al": [[8.068, 0.51, 1.528], [3.728, 8.09, 6.869], [6.143, 9.863, 5.783], [3.575, 4.219, 1.424], [1.516, 6.144, 4.974], [9.179, 3.386, 0.253], [1.348, 7.724, 8.886], [7.179, 1.156, 9.624]], "Hf": [[2.812, 10.076, 9.887], [0.092, 3.747, 5.745], [0.74, 5.187, 2.022], [0.989, 8.509, 2.1]], "O": [[2.437, 9.411, 3.569], [1.934, 3.435, 1.513], [0.108, 2.398, 10.083], [2.496, 5.724, 1.202], [2.698, 7.278, 5.658], [10.371, 6.103, 5.64], [7.178, 6.956, 1.899], [9.453, 2.311, 6.866], [3.916, 4.308, 3.2], [8.141, 1.907, 0.398], [4.447, 4.552, 7.599], [9.135, 3.413, 4.494], [10.083, 1.114, 3.3], [4.259, 10.099, 0.756], [10.416, 7.299, 1.081], [2.164, 1.536, 3.239], [5.111, 6.506, 4.658], [4.385, 7.469, 1.888], [1.605, 6.931, 3.301], [4.59, 1.747, 3.674], [1.197, 2.156, 5.396], [6.799, 10.409, 0.36], [4.452, 4.941, 10.462], [2.77, 8.688, 8.233], [4.669, 8.974, 5.642], [8.493, 8.229, 9.935], [9.915, 3.141, 1.983], [3.939, 0.457, 8.291], [9.313, 5.765, 2.695], [1.762, 10.297, 1.359], [7.627, 1.881, 2.902], [2.474, 10.357, 6.018], [2.419, 1.558, 10.375], [5.413, 8.042, 10.027], [2.202, 8.117, 0.101], [7.753, 4.409, 1.104], [6.109, 1.065, 5.947], [0.505, 9.298, 9.365], [5.159, 9.472, 3.192], [2.561, 6.229, 8.652], [7.024, 5.029, 3.97], [7.051, 3.919, 6.923], [9.533, 4.597, 7.345], [5.223, 3.224, 1.448], [9.665, 10.278, 0.893], [8.051, 7.496, 4.242], [7.455, 1.772, 7.935], [7.773, 9.541, 2.522], [10.165, 9.071, 3.626], [1.482, 1.23, 8.056], [7.086, 5.985, 9.621], [10.17, 4.934, 0.249], [6.931, 9.434, 7.373], [10.429, 7.002, 8.143], [8.744, 0.057, 8.955], [7.951, 6.657, 6.997], [3.501, 2.199, 6.492], [8.268, 3.705, 9.25], [2.121, 3.694, 8.742], [5.732, 2.356, 9.359], [5.19, 7.091, 7.399], [10.254, 10.198, 6.18], [5.104, 3.698, 5.293], [2.085, 4.738, 6.346], [1.262, 4.503, 4.055], [7.844, 9.892, 5.053]], "Si": [[9.533, 9.546, 9.941], [1.494, 2.325, 9.261], [8.529, 9.002, 3.866], [2.831, 0.873, 7.172], [9.538, 6.237, 7.056], [7.865, 6.215, 3.246], [9.125, 2.436, 3.255], [8.381, 3.296, 7.694], [2.846, 4.832, 7.832]], "Zr": [[6.815, 7.715, 8.528], [6.005, 8.78, 1.397], [0.939, 1.679, 1.515], [5.875, 5.5, 6.12], [3.916, 7.845, 3.912], [0.968, 0.148, 4.734], [3.038, 3.048, 4.555], [8.57, 0.308, 6.904], [3.764, 6.82, 0.019], [8.677, 6.293, 0.49], [6.301, 4.071, 10.302], [5.479, 2.447, 7.197], [3.693, 0.263, 2.591], [5.898, 3.314, 3.33]]}}, "run_times": ["melt and quench on the learned potential PET-MAD-S 1.6 (with VASP's single points, to correct its pressure), 6 runs (98 to 101 atoms): 3,612 to 5,515 s each on 4 vCPUs (AMD EPYC, Intel Xeon).", "r²SCAN+rVV10 relaxation in VASP, 6 runs (98 to 101 atoms): 318 to 1,046 s each on 16 vCPUs (AMD EPYC, Intel Xeon).", "r²SCAN response to a field in VASP, 4 runs (98 to 101 atoms): 910 to 2,327 s each on 16 vCPUs (AMD EPYC, Intel Xeon).", "r²SCAN+rVV10 force constants in VASP, 4 runs (98 to 101 atoms): 573 to 801 s each on 16 vCPUs (AMD EPYC, Intel Xeon).", "r²SCAN+rVV10 elastic constants in VASP, 5 runs (98 to 101 atoms): 697 to 1,769 s each on 16 vCPUs (AMD EPYC).", "HSE06 levels in VASP, 4 runs (98 to 101 atoms): 172 to 358 s each on 16 vCPUs (AMD EPYC).", "r²SCAN optical spectrum in VASP, 4 runs (98 to 101 atoms): 626 to 1,014 s each on 16 vCPUs (AMD EPYC).", "r²SCAN+rVV10 elastic constants in VASP, with no result: 1,217 s on 16 vCPUs (Intel Xeon)."]}